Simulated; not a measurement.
{"formula": "YInGa2", "space_group": "P4/mmm", "property": "electric field gradients and quadrupole couplings", "method": {"name": "r²SCAN", "program": "dft", "known_error": "In our tests on 74 crystals, 83 quadrupole couplings of various elements lay typically 10% from the measured ones, and within 25% four times in five, though small ones can be far off."}, "notes": ["The gradients are for atoms at rest. Vzz is the tensor's principal value of largest size. A coupling is the size of eQVzz/h, for the isotope's tabulated quadrupole moment Q (Stone, IAEA, INDC(NDS)-0833, 2021).", "Spin–orbit coupling is left out, which can move the gradients at and beside In. In our tests it moved some heavy elements' by next to nothing, and Bi's in Bi₂Se₃ by over half."], "caution": "Some of these results are doubtful; see the notes after them.", "values": {"sites": {"Y": {"Vzz_1e21_V_per_m2": -1.84, "asymmetry": 0.0}, "In": {"Vzz_1e21_V_per_m2": 10.6, "asymmetry": 0.0, "isotope": "115In", "quadrupole_coupling_size_MHz": 198, "highest_NQR_line_MHz": 33.1}, "Ga": {"Vzz_1e21_V_per_m2": 7.39, "asymmetry": 0.23, "Vzz_axis": "at right angles to c", "isotope": "69Ga", "quadrupole_coupling_size_MHz": 30.5, "highest_NQR_line_MHz": 15.4}}}, "structure": {"cell": {"a": 4.453, "c": 4.233}, "sites": [["Y", "1a", 0, 0, 0], ["In", "1c", 0.5, 0.5, 0], ["Ga", "2e", 0, 0.5, 0.5]], "relaxed_in": "r²SCAN", "starting_structure": "a calculated one from the Alexandria database"}, "ground_state": {"method": "r²SCAN", "program": "dft", "energy_above_hull_meV_per_atom": 69, "magnetic_order": "none"}, "notes_on_the_results": {"notes": ["By Löwdin's projections, Ga's p orbital along the axis of Vzz holds 0.56 electrons, and the two across it 0.74 each on average. These counts move charge from anions to cations, so they compare only between sites with like neighbours, and to about 0.03 electron. In our tests an imbalance of under 0.2 electron followed the gradient poorly.", "At Y and In, a coarser mesh of k-points may change the gradient by up to a quarter, or by 0.04 × 10²¹ V/m² where it is small."]}, "run_times": {"this_property": ["r²SCAN single point with electric field gradients (4 atoms, 11,664 k-points): 14 s on 16 vCPUs (AMD EPYC).", "r²SCAN single point with electric field gradients (4 atoms, 4,536 k-points): 20 s on 4 vCPUs (AMD EPYC).", "r²SCAN single point (4 atoms, 2,592 k-points): 20 s on 4 vCPUs (AMD EPYC).", "Together these used 6.4 vCPU-minutes."]}}